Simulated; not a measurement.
{"formula": "TlBaI3", "space_group": "R-3", "property": "relaxed structure and formation energy", "method": {"name": "r²SCAN+rVV10", "program": "our DFT code", "known_error": "On compounds with a large volume per atom in our tests, it missed measured formation enthalpies by 0.06 eV per atom and volumes by 1.7% on average. Its competing phases and elements may have used any of our builds. Put on one zero, their energies agreed within 0.13 meV per atom in nine of ten, but about one magnetic run in fifty ended in another state."}, "notes": ["A learned potential took the relaxation's first steps, and DFT finished it. No distortion of lower symmetry was looked for, except any that an order of spins or orbitals brings, so the crystal may be unstable against one.", "The values with spin–orbit coupling rest on a further run, with no atom moved. All the others leave it out. In our tests on six compounds, our DFT code and VASP differed by 0.01 eV per atom on average in the coupling's effect on the formation energy.", "The hull is built from a list of measured and predicted phases of these elements, in the same method. Most of those were relaxed by a learned potential and then loosely by DFT, which in a few left the potential's cell as it was.", "Without spin–orbit coupling, which lowers free atoms of Tl, Pb, Bi and Po, the cohesive energy is too high.", "Without spin–orbit coupling, the gap in r²SCAN+rVV10 of a halide of Tl or Pb is typically about 10% too narrow.", "With spin–orbit coupling a gap in r²SCAN+rVV10 is usually too narrow, so it needn't be nearer the real one than the gap without."], "values": {"formation_energy_eV_per_atom": -1.46, "energy_above_hull_meV_per_atom": 87, "cohesive_energy_eV_per_atom": 3.25, "band_gap_eV": 3.48, "gap_is_direct": false, "least_direct_gap_eV": 3.65, "density_g_per_cm3": 4.79, "volume_Å3_per_atom": 50.04, "magnetic_order": "none", "formation_energy_with_spin_orbit_eV_per_atom": -1.414, "band_gap_with_spin_orbit_eV": 3.13, "least_direct_gap_with_spin_orbit_eV": 3.29, "dimensions_of_bonding": 3, "is_polar": false, "nearest_neighbours_Å": {"Ba–I": 3.41, "Tl–I": 3.47}, "neighbours": {"Tl": "6 I (3 at 3.47 and 3 at 3.51 Å) [TlI₆ octahedron, angles 80 to 110°]", "Ba": "6 I (3 at 3.41 and 3 at 3.46 Å) [BaI₆ octahedron, angles 81 to 101°]", "I": "2 Ba at 3.41 and 3.46 Å and 2 Tl at 3.47 and 3.51 Å"}, "lowest_mixture_of_other_formulas": [{"formula": "BaI2", "space_group": "Pnma", "share_of_atoms": 0.6, "formation_energy_eV_per_atom": -2.096, "structure_is_from": "the Materials Project"}, {"formula": "TlI", "space_group": "Cmcm", "share_of_atoms": 0.4, "formation_energy_eV_per_atom": -0.724, "structure_is_from": "the Materials Project"}], "energy_above_that_mixture_meV_per_atom": 87}, "structure": {"cell": {"a": 8.89, "c": 21.934}, "sites": [["Tl", "6c", 0, 0, 0.1389], ["Ba", "6c", 0, 0, 0.3499], ["I", "18f", 0.0194, 0.302, 0.246]], "relaxed_in": "r²SCAN+rVV10", "before_relaxation": {"source": "a calculated one, made by putting other elements into a structure from the Materials Project or the Crystallography Open Database and relaxing it with the learned potential PET-OMat", "space_group": "R-3", "cell": {"a": 8.81, "c": 24.23}, "sites": [["Tl", "6c", 0, 0, 0.1512], ["Ba", "6c", 0, 0, 0.3467], ["I", "18f", 0.0074, 0.3043, 0.2519]]}}, "notes_on_the_results": {"notes": ["Through its 6 I, Tl shares a face with 1 Ba, edges with 3 Tl, and corners with 9 Ba. Through its 6 I, Ba shares a face with 1 Tl, edges with 3 Ba, and corners with 9 Tl.", "The formation energy is relative to hcp Tl, bcc Ba and solid I₂.", "Another structure of this formula, one built by analogy with a form of KBaI₃, in space group Pnma, lies 71 meV per atom below the crystal. That structure has a formation energy of −1.531 eV per atom and 42.9 Å³ per atom, and is listed with 20 atoms in its primitive cell. On its own mesh of k-points, that structure's gap is 3.0 eV in r²SCAN+rVV10.", "No moments survive from a start with parallel spins.", "The band gap is indirect, from Γ to the zone-boundary point k = (0, 0, 1.5). The least direct gap lies at a point near k = (0, 0, 1). Here k is in the reciprocal axes of the conventional cell."]}, "run_times": {"relaxation_and_ground_state": ["Our DFT code, r²SCAN+rVV10 single point, 2 runs (10 atoms): 6 s (16 k-points) and 9 s (25 k-points, spin-polarised) on 4 vCPUs (Intel Xeon 6975P-C).", "Our DFT code, r²SCAN+rVV10 relaxation, 3 runs (10 atoms): from 13 s (3×3×3 k-mesh, 2 steps) to 23 s (98 k-points, 2 steps) on 4 vCPUs (Intel Xeon), summing to 50 s.", "Our DFT code, r²SCAN+rVV10 single point with band energies, 3 runs (10 atoms, 3×3×3 k-mesh): from 15 s (bands at 43 k-points) to 24 s (bands at 14 k-points) on 4 vCPUs, summing to 54 s.", "Our DFT code, r²SCAN+rVV10+SOC single point with band energies, 2 runs (10 atoms, 16 k-points): 12 s (bands at 9 k-points) and 12 s (with a search for the band edges over many further k-points) on 16 vCPUs (AMD EPYC).", "Together these used 14 vCPU-minutes."]}}